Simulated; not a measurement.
{"material": "OsO₂ on AlN(10-10)", "family": "contacts to nitride semiconductors", "design": {"semiconductor": "AlN", "face": "(10-10)", "contact": "OsO2"}, "name": "OsO₂ on AlN(10-10)", "semiconductor": "AlN", "semiconductor_face": "(10-10)", "contact": "OsO2", "contact_structure": "relaxed from COD 9007542", "contact_space_group": "P4_2/mnm", "spin": "none, so any magnetic order is left out", "terminating_element": null, "segregated_element": null, "method": "Periodic cells of alternating semiconductor and contact, each with two interfaces and its own orientation of the contact, which takes the strain. The learned potential PET-MAD chose each cell's endings and arrangement. Our DFT code then relaxed all but the semiconductor's middle in r²SCAN (PAW, 480 eV). A barrier joins r²SCAN's Fermi level to the bulk's HSE06 band edges through the electrostatic potential in that middle, with spin–orbit coupling in the valence edge. It and the interface energy are means of the cell's two interfaces. The interface energy is against the bulk semiconductor and the strained contact, whose strain energy is the learned potential's, at the chemical potentials given, which are in the middle of any range that is left free, and against the pure element for any added atoms. That with no reservoir has each cell at the potentials that favour it least, of those that the two crystals allow. A relaxation has settled once its forces are under 0.12 eV/Å and the next step promises under 0.03 eV, or once they are under 0.35 eV/Å and two steps have gained under 0.03 eV.", "check_against_measurements": {"summary": "This method failed its comparison with measurements on such contacts. Against published electron barriers of 13 contacts on GaN and AlN, it was 1.16 eV off (root mean square), though studies of n-type and p-type layers differ by more than that among themselves. Within one study, the difference between two contacts was 1.00 eV off, which is worse than the 0.42 eV of predicting none. AlGaN₂, BN, most compounds and interface energies are unchecked. That comparison came before the search was made to favour stoichiometric faces, and a rerun of most of its cases was still worse than predicting none. The calculated gaps of GaN and AlN are 3.15 and 5.61 eV, against a measured 3.43 (Liu et al., MRS Proceedings) and 6.02 (Physical Review B 82, 075208, 2010). So these values are this method's, and aren't known to be a real contact's.", "properties": {}}, "notes": ["every interface is clean and at 0 K; the search lets the outer 3 to 4 Å of each crystal mix, which for a reactive metal can take up most or all of the contact, as that may be only 11 Å thick", "the search is short and can miss the lowest arrangement, and the barriers have no image lowering or band bending", "the k-mesh is shifted to leave out the zone's centre, so states at a band's very edge aren't sampled; a negative barrier means that the Fermi level lies in the band, and its size is rough", "VASP supplied the band edges' small steps from the k-mesh to the true extrema, and the spin–orbit shift", "in choosing the cells, any more or less N than a stoichiometric face has was priced at whichever end of the semiconductor's range of chemical potentials favours it least"], "caution": "Some of these results are doubtful; see the notes after them.", "electron_barrier_eV": 3.06, "hole_barrier_eV": 2.55, "hse06_band_gap_eV": 5.61, "interface_energy_J_per_m2": -0.67, "interface_energy_with_no_reservoir_J_per_m2": 0.81, "values_are": "means over the cells", "cells_without_a_result": 0, "barrier_standard_error_eV": 0.51, "barrier_standard_error_is": "from these cells' scatter", "chemical_potentials_against_the_elements_eV": {"Al": -1.63, "N": -1.63, "Os": -1.57, "O": -0.79}, "cells": [{"contact_face": "(001)", "contact_strains_percent": [5.0, -1.7], "area_angstrom2": 61.8, "formula": "Al69N64O54Os23", "electron_barrier_eV": 2.32, "hole_barrier_eV": 3.29, "interface_energy_J_per_m2": -1.24, "rough_electron_barriers_at_the_semiconductors_upper_and_lower_faces_from_the_field_in_its_middle_eV": [1.44, 3.2], "k_mesh": [4, 4, 1], "largest_force_eV_per_angstrom": 0.075, "relaxation_settled": true, "thickest_mixed_layer_angstrom": 1.3, "contact_atoms": 77, "contact_atoms_over_3.6_angstrom_from_the_semiconductors": 51, "structure_from_the_learned_potential": {"lattice_angstrom": [[-6.212, 0.0, 0.0], [-3.106, -9.947, 0.0], [-1.543, 3.523, 37.003]], "species": ["O", "O", "Os", "Os", "Os", "O", "O", "O", "O", "O", "O", "Os", "O", "O", "O", "Os", "Os", "O", "O", "Al", "O", "Os", "O", "O", "O", "Al", "N", "Al", "Al", "N", "Al", "N", "O", "N", "Al", "N", "N", "Al", "Al", "N", "Al", "Al", "Al", "N", "N", "N", "N", "Al", "Al", "Al", "N", "Al", "N", "Al", "N", "Al", "N", "Al", "N", "Al", "N", "Al", "N", "Al", "N", "Al", "N", "Al", "N", "Al", "N", "Al", "N", "Al", "N", "Al", "N", "Al", "N", "Al", "N", "Al", "N", "Al", "N", "Al", "N", "Al", "N", "Al", "N", "Al", "N", "Al", "N", "Al", "N", "Al", "N", "Al", "N", "Al", "N", "Al", "N", "Al", "N", "Al", "N", "Al", "N", "Al", "N", "Al", "N", "Al", "N", "Al", "N", "Al", "N", "Al", "N", "Al", "N", "Al", "N", "Al", "N", "Al", "Al", "Al", "Al", "N", "N", "N", "N", "Al", "Al", "N", "N", "Al", "Al", "N", "N", "Al", "Al", "N", "N", "N", "N", "Al", "Al", "O", "Al", "O", "O", "Al", "Al", "Al", "N", "O", "O", "O", "Os", "Os", "Os", "Os", "O", "O", "O", "O", "O", "O", "O", "O", "Os", "Os", "O", "Os", "O", "O", "O", "O", "O", "O", "Os", "Os", "Os", "O", "O", "O", "O", "O", "O", "Os", "Os", "Os", "O", "O", "O", "O", "O", "O", "Os", "Os", "Os", "O", "O", "O"], "cartesian_positions_angstrom": [[-6.25, -5.866, -14.674], [-6.194, -8.575, -14.674], [-3.132, -0.612, -14.554], [-6.222, -3.873, -14.522], [-3.116, -7.231, -14.561], [-3.138, -2.612, -14.555], [-6.215, -1.876, -14.548], [-3.128, -9.303, -14.558], [-3.109, -5.144, -14.547], [-7.991, -7.279, -13.299], [-4.45, -7.189, -13.301], [-6.223, -7.18, -13.119], [-4.313, -0.532, -12.999], [-1.93, -0.541, -12.98], [-7.425, -3.882, -12.976], [-3.113, -3.813, -13.01], [-6.213, -0.68, -13.001], [-5.033, -3.943, -12.924], [-6.428, -5.978, -11.596], [-6.223, -4.219, -11.465], [-5.975, -8.158, -11.432], [-2.984, -0.124, -11.297], [-3.12, -2.301, -11.233], [-6.3, -2.199, -11.23], [-3.097, -6.979, -11.058], [-7.872, -6.267, -10.485], [-4.466, -0.195, -10.358], [-4.489, -7.684, -10.372], [-4.717, -2.29, -10.272], [-4.582, -9.597, -10.229], [-1.627, -2.574, -10.241], [-1.517, -4.393, -10.204], [-4.879, -4.106, -10.186], [-4.672, -6.864, -8.658], [-4.689, -4.942, -8.602], [-7.742, -6.773, -8.608], [-1.57, -1.959, -8.478], [-4.649, -0.036, -8.453], [-1.521, -0.081, -8.449], [-4.673, -1.916, -8.437], [-1.54, -4.868, -8.409], [-6.218, -7.423, -7.711], [-3.085, -7.401, -7.71], [-6.2, -9.342, -7.644], [-3.085, -9.328, -7.639], [-3.157, -4.389, -7.611], [-6.178, -4.382, -7.563], [-6.211, -2.516, -7.568], [-3.132, -2.512, -7.571], [-3.119, -4.977, -5.822], [-3.106, -6.872, -5.867], [-6.202, -4.988, -5.805], [-6.21, -6.881, -5.862], [-3.102, -9.913, -5.819], [-6.216, -1.866, -5.816], [-6.211, -9.917, -5.823], [-3.107, -1.874, -5.816], [-4.659, -7.446, -4.931], [-4.659, -9.345, -4.931], [-7.765, -7.446, -4.931], [-7.765, -9.345, -4.931], [-1.553, -2.472, -4.931], [-1.553, -4.371, -4.931], [-4.659, -2.472, -4.931], [-4.659, -4.371, -4.931], [-1.553, -4.959, -3.138], [-7.765, -6.858, -3.138], [-4.659, -4.959, -3.138], [-4.659, -6.858, -3.138], [-7.765, -9.932, -3.138], [-4.659, -1.885, -3.138], [-4.659, -9.932, -3.138], [-1.553, -1.885, -3.138], [-3.106, -7.446, -2.242], [-3.106, -9.345, -2.242], [-6.212, -7.446, -2.242], [-6.212, -9.345, -2.242], [-6.212, -2.472, -2.242], [-6.212, -4.371, -2.242], [-3.106, -2.472, -2.242], [-3.106, -4.371, -2.242], [-6.212, -4.959, -0.448], [-6.212, -6.858, -0.448], [-3.106, -4.959, -0.448], [-3.106, -6.858, -0.448], [-6.212, -9.932, -0.448], [-3.106, -1.885, -0.448], [-3.106, -9.932, -0.448], [-6.212, -1.885, -0.448], [-7.765, -7.446, 0.448], [-7.765, -9.345, 0.448], [-4.659, -7.446, 0.448], [-4.659, -9.345, 0.448], [-4.659, -2.472, 0.448], [-4.659, -4.371, 0.448], [-1.553, -2.472, 0.448], [-1.553, -4.371, 0.448], [-4.659, -4.959, 2.242], [-4.659, -6.858, 2.242], [-1.553, -4.959, 2.242], [-7.765, -6.858, 2.242], [-4.659, -9.932, 2.242], [-1.553, -1.885, 2.242], [-7.765, -9.932, 2.242], [-4.659, -1.885, 2.242], [-6.212, -7.446, 3.138], [-6.212, -9.345, 3.138], [-3.106, -7.446, 3.138], [-3.106, -9.345, 3.138], [-3.106, -2.472, 3.138], [-3.106, -4.371, 3.138], [-6.212, -2.472, 3.138], [-6.212, -4.371, 3.138], [-3.106, -4.959, 4.931], [-3.106, -6.858, 4.931], [-6.212, -4.959, 4.931], [-6.212, -6.858, 4.931], [-3.106, -9.932, 4.931], [-6.212, -1.885, 4.931], [-6.212, -9.932, 4.931], [-3.106, -1.885, 4.931], [-4.659, -7.448, 5.802], [-4.659, -9.345, 5.84], [-7.764, -7.441, 5.807], [-7.765, -9.337, 5.832], [-1.553, -2.477, 5.821], [-1.553, -4.376, 5.863], [-4.659, -2.479, 5.807], [-4.659, -4.374, 5.844], [-4.658, -0.001, 7.586], [-1.552, -0.004, 7.6], [-4.658, -4.959, 7.62], [-7.764, -4.95, 7.652], [-4.658, -1.893, 7.62], [-4.658, -6.859, 7.625], [-7.764, -6.852, 7.637], [-1.552, -1.903, 7.656], [-6.205, -7.452, 8.462], [-3.111, -7.452, 8.462], [-6.222, -9.347, 8.508], [-3.095, -9.347, 8.508], [-6.189, -2.499, 8.508], [-3.126, -2.499, 8.508], [-3.13, -4.395, 8.577], [-6.187, -4.395, 8.577], [-3.092, -0.05, 10.243], [-6.221, -0.051, 10.244], [-3.13, -1.894, 10.33], [-6.183, -1.894, 10.331], [-3.109, -6.876, 10.341], [-6.207, -6.877, 10.342], [-3.16, -4.961, 10.382], [-6.156, -4.962, 10.382], [-4.657, -9.34, 10.904], [-7.765, -7.549, 10.945], [-1.552, -4.377, 10.95], [-7.763, -9.313, 11.01], [-1.551, -2.558, 11.089], [-4.658, -7.543, 11.154], [-4.656, -2.453, 11.331], [-4.659, -4.358, 11.392], [-1.558, -2.326, 12.734], [-4.658, -7.37, 12.806], [-4.66, -1.982, 13.036], [-4.66, -4.11, 13.669], [-4.663, -6.413, 14.412], [-1.552, -2.175, 14.559], [-4.661, -0.566, 14.534], [-0.343, -0.586, 14.562], [-2.768, -0.588, 14.564], [-6.224, -3.594, 14.703], [-3.1, -3.596, 14.707], [-6.444, -6.761, 14.685], [-2.88, -6.764, 14.686], [-7.764, -9.038, 16.032], [-4.659, -1.614, 16.139], [-7.769, -6.939, 16.083], [-4.66, -3.606, 16.138], [-4.662, -8.334, 16.225], [-1.557, -0.282, 16.192], [-4.664, -5.623, 16.249], [-7.764, -5.113, 16.46], [-1.556, -2.299, 16.472], [-5.841, -3.662, 17.712], [-2.757, -0.292, 17.76], [-2.74, -7.088, 17.695], [-1.554, -3.759, 17.745], [-4.661, -0.32, 17.696], [-4.663, -7.037, 17.695], [-3.48, -3.671, 17.712], [-0.354, -0.296, 17.761], [-6.587, -7.092, 17.697], [-4.654, -1.64, 19.277], [-4.66, -8.29, 19.28], [-7.76, -5.033, 19.289], [-4.661, -3.68, 19.282], [-1.556, -0.353, 19.314], [-7.77, -7.062, 19.278], [-4.666, -5.726, 19.271], [-1.559, -2.411, 19.284], [-7.77, -9.049, 19.298], [-5.836, -3.683, 20.849], [-2.742, -0.345, 20.883], [-2.748, -7.042, 20.854], [-1.553, -3.707, 20.837], [-4.659, -0.378, 20.866], [-4.666, -7.01, 20.856], [-3.48, -3.712, 20.846], [-0.364, -0.363, 20.878], [-6.584, -7.057, 20.855]]}, "structure_relaxed_in_r2scan": {"lattice_angstrom": [[-6.212, 0.0, 0.0], [-3.106, -9.947, 0.0], [-1.529, 3.556, 37.055]], "species": ["O", "O", "Os", "Os", "Os", "O", "O", "O", "O", "O", "O", "Os", "O", "O", "O", "Os", "Os", "O", "O", "Al", "O", "Os", "O", "O", "O", "Al", "N", "Al", "Al", "N", "Al", "N", "O", "N", "Al", "N", "N", "Al", "Al", "N", "Al", "Al", "Al", "N", "N", "N", "N", "Al", "Al", "Al", "N", "Al", "N", "Al", "N", "Al", "N", "Al", "N", "Al", "N", "Al", "N", "Al", "N", "Al", "N", "Al", "N", "Al", "N", "Al", "N", "Al", "N", "Al", "N", "Al", "N", "Al", "N", "Al", "N", "Al", "N", "Al", "N", "Al", "N", "Al", "N", "Al", "N", "Al", "N", "Al", "N", "Al", "N", "Al", "N", "Al", "N", "Al", "N", "Al", "N", "Al", "N", "Al", "N", "Al", "N", "Al", "N", "Al", "N", "Al", "N", "Al", "N", "Al", "N", "Al", "N", "Al", "N", "Al", "N", "Al", "Al", "Al", "Al", "N", "N", "N", "N", "Al", "Al", "N", "N", "Al", "Al", "N", "N", "Al", "Al", "N", "N", "N", "N", "Al", "Al", "O", "Al", "O", "O", "Al", "Al", "Al", "N", "O", "O", "O", "Os", "Os", "Os", "Os", "O", "O", "O", "O", "O", "O", "O", "O", "Os", "Os", "O", "Os", "O", "O", "O", "O", "O", "O", "Os", "Os", "Os", "O", "O", "O", "O", "O", "O", "Os", "Os", "Os", "O", "O", "O", "O", "O", "O", "Os", "Os", "Os", "O", "O", "O"], "cartesian_positions_angstrom": [[-6.247, -5.886, -14.687], [-6.222, -8.536, -14.675], [-3.147, -0.584, -14.558], [-6.223, -3.896, -14.519], [-3.125, -7.228, -14.566], [-3.132, -2.612, -14.559], [-6.232, -1.875, -14.546], [-3.132, -9.308, -14.551], [-3.114, -5.119, -14.548], [-8.015, -7.238, -13.286], [-4.446, -7.171, -13.294], [-6.234, -7.171, -13.105], [-4.324, -0.565, -12.999], [-1.952, -0.534, -12.981], [-7.425, -3.902, -12.953], [-3.11, -3.81, -13.016], [-6.223, -0.668, -12.993], [-5.018, -3.947, -12.916], [-6.392, -5.979, -11.538], [-6.212, -4.214, -11.473], [-5.974, -8.19, -11.45], [-2.989, -0.124, -11.3], [-3.105, -2.296, -11.22], [-6.287, -2.202, -11.217], [-3.102, -6.955, -11.041], [-7.87, -6.242, -10.493], [-4.453, -0.166, -10.346], [-4.5, -7.684, -10.394], [-4.702, -2.287, -10.278], [-4.554, -9.594, -10.241], [-1.615, -2.564, -10.243], [-1.514, -4.38, -10.184], [-4.871, -4.093, -10.168], [-4.675, -6.861, -8.649], [-4.687, -4.946, -8.608], [-7.742, -6.767, -8.597], [-1.569, -1.955, -8.462], [-4.645, -0.026, -8.464], [-1.519, -0.077, -8.477], [-4.67, -1.902, -8.429], [-1.539, -4.864, -8.409], [-6.216, -7.421, -7.713], [-3.089, -7.402, -7.723], [-6.195, -9.337, -7.637], [-3.083, -9.322, -7.638], [-3.157, -4.385, -7.602], [-6.175, -4.379, -7.557], [-6.208, -2.511, -7.573], [-3.131, -2.509, -7.574], [-3.12, -4.98, -5.83], [-3.107, -6.872, -5.858], [-6.202, -4.987, -5.812], [-6.21, -6.879, -5.85], [-3.102, -9.912, -5.833], [-6.215, -1.866, -5.807], [-6.21, -9.916, -5.834], [-3.106, -1.873, -5.805], [-4.659, -7.446, -4.931], [-4.659, -9.345, -4.931], [-7.765, -7.446, -4.931], [-7.765, -9.345, -4.931], [-1.553, -2.472, -4.931], [-1.553, -4.371, -4.931], [-4.659, -2.472, -4.931], [-4.659, -4.371, -4.931], [-1.553, -4.959, -3.138], [-7.765, -6.858, -3.138], [-4.659, -4.959, -3.138], [-4.659, -6.858, -3.138], [-7.765, -9.932, -3.138], [-4.659, -1.885, -3.138], [-4.659, -9.932, -3.138], [-1.553, -1.885, -3.138], [-3.106, -7.446, -2.242], [-3.106, -9.345, -2.242], [-6.212, -7.446, -2.242], [-6.212, -9.345, -2.242], [-6.212, -2.472, -2.242], [-6.212, -4.371, -2.242], [-3.106, -2.472, -2.242], [-3.106, -4.371, -2.242], [-6.212, -4.959, -0.448], [-6.212, -6.858, -0.448], [-3.106, -4.959, -0.448], [-3.106, -6.858, -0.448], [-6.212, -9.932, -0.448], [-3.106, -1.885, -0.448], [-3.106, -9.932, -0.448], [-6.212, -1.885, -0.448], [-7.765, -7.446, 0.448], [-7.765, -9.345, 0.448], [-4.659, -7.446, 0.448], [-4.659, -9.345, 0.448], [-4.659, -2.472, 0.448], [-4.659, -4.371, 0.448], [-1.553, -2.472, 0.448], [-1.553, -4.371, 0.448], [-4.659, -4.959, 2.242], [-4.659, -6.858, 2.242], [-1.553, -4.959, 2.242], [-7.765, -6.858, 2.242], [-4.659, -9.932, 2.242], [-1.553, -1.885, 2.242], [-7.765, -9.932, 2.242], [-4.659, -1.885, 2.242], [-6.212, -7.446, 3.138], [-6.212, -9.345, 3.138], [-3.106, -7.446, 3.138], [-3.106, -9.345, 3.138], [-3.106, -2.472, 3.138], [-3.106, -4.371, 3.138], [-6.212, -2.472, 3.138], [-6.212, -4.371, 3.138], [-3.106, -4.959, 4.931], [-3.106, -6.858, 4.931], [-6.212, -4.959, 4.931], [-6.212, -6.858, 4.931], [-3.106, -9.932, 4.931], [-6.212, -1.885, 4.931], [-6.212, -9.932, 4.931], [-3.106, -1.885, 4.931], [-4.659, -7.447, 5.824], [-4.659, -9.346, 5.83], [-7.765, -7.439, 5.824], [-7.765, -9.337, 5.82], [-1.553, -2.478, 5.83], [-1.553, -4.377, 5.854], [-4.659, -2.48, 5.816], [-4.659, -4.378, 5.838], [-4.659, 0.006, 7.591], [-1.553, 0.003, 7.608], [-4.659, -4.962, 7.63], [-7.765, -4.951, 7.661], [-4.659, -1.889, 7.605], [-4.659, -6.864, 7.636], [-7.765, -6.854, 7.634], [-1.553, -1.901, 7.639], [-6.215, -7.448, 8.509], [-3.103, -7.448, 8.509], [-6.223, -9.345, 8.491], [-3.095, -9.345, 8.492], [-6.188, -2.492, 8.517], [-3.13, -2.492, 8.517], [-3.129, -4.39, 8.561], [-6.189, -4.39, 8.561], [-3.1, -0.03, 10.254], [-6.218, -0.03, 10.254], [-3.136, -1.876, 10.304], [-6.182, -1.876, 10.304], [-3.1, -6.866, 10.354], [-6.218, -6.865, 10.354], [-3.163, -4.95, 10.395], [-6.156, -4.951, 10.395], [-4.659, -9.313, 10.861], [-7.765, -7.506, 11.124], [-1.553, -4.344, 10.924], [-7.765, -9.293, 10.972], [-1.553, -2.53, 11.089], [-4.659, -7.526, 11.204], [-4.659, -2.427, 11.361], [-4.66, -4.323, 11.357], [-1.555, -2.231, 12.707], [-4.664, -7.474, 12.868], [-4.662, -1.928, 13.031], [-4.665, -4.1, 13.721], [-4.664, -6.416, 14.432], [-1.554, -2.16, 14.549], [-4.661, -0.52, 14.558], [-0.333, -0.582, 14.644], [-2.777, -0.585, 14.647], [-6.25, -3.589, 14.729], [-3.08, -3.588, 14.73], [-6.45, -6.776, 14.712], [-2.877, -6.77, 14.712], [-7.768, -8.993, 16.066], [-4.66, -1.574, 16.173], [-7.77, -6.954, 16.101], [-4.661, -3.582, 16.157], [-4.658, -8.308, 16.254], [-1.554, -0.236, 16.233], [-4.666, -5.619, 16.234], [-7.762, -5.124, 16.484], [-1.558, -2.247, 16.473], [-5.848, -3.636, 17.728], [-2.754, -0.24, 17.793], [-2.751, -7.069, 17.721], [-1.554, -3.714, 17.756], [-4.658, -0.293, 17.733], [-4.664, -6.983, 17.722], [-3.474, -3.648, 17.726], [-0.352, -0.253, 17.791], [-6.58, -7.077, 17.722], [-4.649, -1.604, 19.317], [-4.658, -8.247, 19.33], [-7.762, -5.004, 19.3], [-4.659, -3.632, 19.301], [-1.55, -0.305, 19.356], [-7.772, -7.03, 19.307], [-4.669, -5.69, 19.292], [-1.556, -2.364, 19.294], [-7.766, -9.02, 19.33], [-5.842, -3.654, 20.876], [-2.734, -0.312, 20.933], [-2.749, -6.998, 20.896], [-1.55, -3.669, 20.854], [-4.649, -0.336, 20.912], [-4.667, -6.978, 20.902], [-3.47, -3.673, 20.873], [-0.354, -0.329, 20.926], [-6.585, -7.007, 20.897]]}}, {"contact_face": "(110)", "contact_strains_percent": [3.9, -1.7], "area_angstrom2": 61.8, "formula": "Al69N66O55Os23", "electron_barrier_eV": 2.84, "hole_barrier_eV": 2.77, "interface_energy_J_per_m2": -0.7, "rough_electron_barriers_at_the_semiconductors_upper_and_lower_faces_from_the_field_in_its_middle_eV": [2.28, 3.4], "k_mesh": [4, 4, 1], "largest_force_eV_per_angstrom": 0.023, "relaxation_settled": true, "thickest_mixed_layer_angstrom": 4.1, "contact_atoms": 78, "contact_atoms_over_3.6_angstrom_from_the_semiconductors": 39, "structure_from_the_learned_potential": {"lattice_angstrom": [[6.212, 0.0, 0.0], [0.0, 9.947, 0.0], [1.587, -4.8, 36.916]], "species": ["O", "O", "O", "Os", "Os", "O", "O", "Os", "O", "O", "Os", "Os", "Os", "O", "O", "O", "O", "O", "O", "Al", "O", "Al", "Al", "Al", "O", "Al", "O", "N", "N", "N", "N", "Al", "Al", "N", "N", "Al", "Al", "Al", "Al", "N", "N", "Al", "Al", "N", "N", "N", "N", "N", "N", "Al", "Al", "Al", "Al", "Al", "N", "Al", "N", "Al", "N", "Al", "N", "Al", "N", "Al", "N", "Al", "N", "Al", "N", "Al", "N", "Al", "N", "Al", "N", "Al", "N", "Al", "N", "Al", "N", "Al", "N", "Al", "N", "Al", "N", "Al", "N", "Al", "N", "Al", "N", "Al", "N", "Al", "N", "Al", "N", "Al", "N", "Al", "N", "Al", "N", "Al", "N", "Al", "N", "Al", "N", "Al", "N", "Al", "N", "Al", "N", "Al", "N", "Al", "N", "Al", "N", "Al", "N", "Al", "N", "Al", "N", "Al", "N", "Al", "N", "N", "N", "Al", "Al", "Al", "Al", "N", "N", "Al", "Al", "N", "N", "Al", "Al", "N", "N", "O", "N", "Al", "Al", "Al", "Al", "N", "N", "O", "O", "O", "O", "O", "O", "Os", "O", "Os", "O", "O", "O", "Os", "O", "Os", "Os", "O", "N", "O", "O", "O", "O", "O", "Os", "Os", "Os", "O", "O", "O", "Os", "Os", "Os", "O", "O", "O", "O", "O", "O", "O", "O", "O", "Os", "Os", "Os", "O", "O", "O", "Os", "Os", "Os", "O", "O", "O", "O", "O", "O"], "cartesian_positions_angstrom": [[3.101, 7.673, -15.836], [3.1, 4.245, -15.672], [3.1, 1.112, -15.637], [6.204, 4.48, -14.752], [6.204, 7.67, -14.748], [5.025, 6.064, -14.72], [1.17, 6.064, -14.722], [6.204, 0.923, -14.67], [1.165, 9.272, -14.641], [5.031, 9.272, -14.638], [3.097, 6.05, -14.59], [3.097, 9.258, -14.533], [3.099, 2.698, -14.389], [1.128, 2.704, -14.3], [5.069, 2.703, -14.299], [3.095, 7.623, -13.52], [3.097, 4.569, -13.221], [3.1, 0.755, -13.096], [6.2, 4.587, -12.828], [6.206, 2.747, -12.71], [6.205, 0.94, -12.68], [3.104, 4.757, -11.374], [3.104, 0.232, -11.323], [6.209, 0.075, -11.143], [-0.002, 8.177, -11.1], [6.21, 4.916, -11.107], [3.105, 8.286, -11.02], [3.104, 2.989, -10.991], [-0.001, 3.049, -10.901], [1.592, 5.64, -10.451], [4.614, 5.64, -10.45], [1.586, 7.532, -10.359], [4.623, 7.531, -10.358], [1.56, 0.564, -10.301], [4.646, 0.563, -10.301], [1.588, 2.455, -10.183], [4.622, 2.455, -10.182], [1.572, 4.998, -8.565], [4.637, 4.998, -8.564], [1.549, 8.045, -8.545], [4.661, 8.045, -8.544], [1.563, 9.94, -8.509], [4.646, 9.94, -8.509], [4.656, 3.105, -8.428], [1.554, 3.106, -8.428], [-0.001, 5.576, -7.677], [3.104, 5.586, -7.648], [-0.001, 0.594, -7.628], [3.104, 0.598, -7.612], [-0.001, 7.467, -7.639], [3.105, 7.474, -7.634], [-0.001, 2.507, -7.584], [3.105, 2.51, -7.576], [3.106, 0.01, -5.821], [3.106, 8.058, -5.838], [3.106, 4.992, -5.835], [3.106, 3.095, -5.8], [6.212, 0.01, -5.83], [6.212, 8.055, -5.841], [6.212, 4.991, -5.847], [6.212, 3.094, -5.804], [1.553, 7.475, -4.931], [1.553, 5.576, -4.931], [1.553, 2.501, -4.931], [1.553, 0.602, -4.931], [4.659, 7.475, -4.931], [4.659, 5.576, -4.931], [4.659, 2.501, -4.931], [4.659, 0.602, -4.931], [4.659, 0.014, -3.138], [4.659, 8.062, -3.138], [4.659, 4.988, -3.138], [4.659, 3.089, -3.138], [1.553, 0.014, -3.138], [1.553, 8.062, -3.138], [1.553, 4.988, -3.138], [1.553, 3.089, -3.138], [3.106, 7.475, -2.242], [3.106, 5.576, -2.242], [3.106, 2.501, -2.242], [3.106, 0.602, -2.242], [6.212, 7.475, -2.242], [6.212, 5.576, -2.242], [6.212, 2.501, -2.242], [6.212, 0.602, -2.242], [6.212, 0.014, -0.448], [6.212, 8.062, -0.448], [6.212, 4.988, -0.448], [6.212, 3.089, -0.448], [3.106, 0.014, -0.448], [3.106, 8.062, -0.448], [3.106, 4.988, -0.448], [3.106, 3.089, -0.448], [4.659, 7.475, 0.448], [4.659, 5.576, 0.448], [4.659, 2.501, 0.448], [4.659, 0.602, 0.448], [1.553, 7.475, 0.448], [1.553, 5.576, 0.448], [1.553, 2.501, 0.448], [1.553, 0.602, 0.448], [1.553, 0.014, 2.242], [1.553, 8.062, 2.242], [1.553, 4.988, 2.242], [1.553, 3.089, 2.242], [4.659, 0.014, 2.242], [4.659, 8.062, 2.242], [4.659, 4.988, 2.242], [4.659, 3.089, 2.242], [6.212, 7.475, 3.138], [6.212, 5.576, 3.138], [6.212, 2.501, 3.138], [6.212, 0.602, 3.138], [3.106, 7.475, 3.138], [3.106, 5.576, 3.138], [3.106, 2.501, 3.138], [3.106, 0.602, 3.138], [3.106, 0.014, 4.931], [3.106, 8.062, 4.931], [3.106, 4.988, 4.931], [3.106, 3.089, 4.931], [6.212, 0.014, 4.931], [6.212, 8.062, 4.931], [6.212, 4.988, 4.931], [6.212, 3.089, 4.931], [1.554, 7.442, 5.745], [1.552, 5.534, 5.856], [1.551, 2.52, 5.843], [1.553, 0.641, 5.848], [4.656, 7.452, 5.762], [4.662, 5.546, 5.857], [4.662, 2.513, 5.837], [4.659, 0.627, 5.857], [1.545, 8.112, 7.449], [4.653, 8.103, 7.493], [1.566, 9.972, 7.621], [4.652, 9.966, 7.644], [1.56, 4.979, 7.699], [4.666, 4.987, 7.699], [4.673, 3.054, 7.731], [1.543, 3.056, 7.798], [0.007, 7.499, 8.239], [3.084, 7.491, 8.296], [3.109, 5.573, 8.52], [0.016, 5.63, 8.528], [3.129, 2.433, 8.573], [6.191, 2.401, 8.595], [3.1, 0.582, 8.624], [0.016, 0.536, 8.632], [0.047, 7.861, 9.967], [2.911, 7.854, 10.023], [3.055, 9.565, 10.31], [0.062, 9.574, 10.317], [0.073, 6.126, 10.369], [3.045, 6.132, 10.38], [5.279, 2.811, 10.655], [4.087, 2.82, 10.685], [4.679, 5.801, 10.998], [4.675, 9.848, 10.996], [1.542, 5.527, 11.153], [1.542, 0.122, 11.196], [1.57, 2.748, 11.789], [5.774, 7.854, 12.797], [4.678, 2.855, 12.736], [3.595, 7.848, 12.916], [1.567, 4.385, 12.88], [5.848, 4.5, 12.913], [3.498, 4.51, 12.916], [5.833, 1.194, 12.913], [4.674, 6.249, 12.966], [3.512, 1.184, 12.92], [1.565, 1.25, 12.892], [4.673, 9.425, 12.969], [1.555, 7.087, 13.47], [1.564, 6.035, 14.057], [1.572, 2.844, 14.138], [1.563, 9.875, 14.172], [4.677, 2.86, 14.759], [4.687, 6.209, 14.907], [4.687, 9.46, 14.905], [1.575, 2.857, 16.074], [1.575, 6.149, 16.015], [1.574, 9.496, 15.976], [2.756, 1.226, 16.078], [2.749, 4.503, 16.04], [2.743, 7.826, 16.021], [4.68, 1.207, 16.035], [4.681, 4.512, 16.028], [4.682, 7.835, 16.108], [0.394, 1.227, 16.085], [0.401, 4.5, 16.046], [0.408, 7.825, 16.025], [4.68, 2.862, 17.196], [4.682, 6.153, 17.284], [4.682, 9.51, 17.275], [1.58, 2.875, 17.989], [1.579, 6.166, 18.001], [1.58, 9.482, 17.934], [4.684, 2.86, 19.153], [4.684, 6.183, 19.259], [4.684, 9.475, 19.241], [5.852, 1.192, 19.179], [5.852, 4.528, 19.2], [5.853, 7.829, 19.206], [1.578, 1.189, 19.125], [1.578, 4.535, 19.164], [1.578, 7.82, 19.145], [3.516, 1.192, 19.183], [3.516, 4.528, 19.203], [3.515, 7.828, 19.21], [1.58, 2.855, 20.292], [1.577, 6.194, 20.344], [1.577, 9.472, 20.28]]}, "structure_relaxed_in_r2scan": {"lattice_angstrom": [[6.212, 0.0, 0.0], [0.0, 9.947, 0.0], [1.584, -4.827, 36.907]], "species": ["O", "O", "O", "Os", "Os", "O", "O", "Os", "O", "O", "Os", "Os", "Os", "O", "O", "O", "O", "O", "O", "Al", "O", "Al", "Al", "Al", "O", "Al", "O", "N", "N", "N", "N", "Al", "Al", "N", "N", "Al", "Al", "Al", "Al", "N", "N", "Al", "Al", "N", "N", "N", "N", "N", "N", "Al", "Al", "Al", "Al", "Al", "N", "Al", "N", "Al", "N", "Al", "N", "Al", "N", "Al", "N", "Al", "N", "Al", "N", "Al", "N", "Al", "N", "Al", "N", "Al", "N", "Al", "N", "Al", "N", "Al", "N", "Al", "N", "Al", "N", "Al", "N", "Al", "N", "Al", "N", "Al", "N", "Al", "N", "Al", "N", "Al", "N", "Al", "N", "Al", "N", "Al", "N", "Al", "N", "Al", "N", "Al", "N", "Al", "N", "Al", "N", "Al", "N", "Al", "N", "Al", "N", "Al", "N", "Al", "N", "Al", "N", "Al", "N", "Al", "N", "N", "N", "Al", "Al", "Al", "Al", "N", "N", "Al", "Al", "N", "N", "Al", "Al", "N", "N", "O", "N", "Al", "Al", "Al", "Al", "N", "N", "O", "O", "O", "O", "O", "O", "Os", "O", "Os", "O", "O", "O", "Os", "O", "Os", "Os", "O", "N", "O", "O", "O", "O", "O", "Os", "Os", "Os", "O", "O", "O", "Os", "Os", "Os", "O", "O", "O", "O", "O", "O", "O", "O", "O", "Os", "Os", "Os", "O", "O", "O", "Os", "Os", "Os", "O", "O", "O", "O", "O", "O"], "cartesian_positions_angstrom": [[3.101, 7.696, -15.817], [3.102, 4.286, -15.674], [3.102, 1.119, -15.625], [6.207, 4.474, -14.776], [6.207, 7.69, -14.784], [5.028, 6.07, -14.744], [1.174, 6.07, -14.744], [6.207, 0.968, -14.687], [1.171, 9.3, -14.658], [5.031, 9.301, -14.658], [3.101, 6.061, -14.584], [3.101, 9.286, -14.518], [3.102, 2.728, -14.382], [1.148, 2.726, -14.42], [5.056, 2.726, -14.421], [3.096, 7.639, -13.518], [3.102, 4.588, -13.215], [3.103, 0.755, -13.067], [6.208, 4.594, -12.842], [6.211, 2.771, -12.732], [6.209, 0.972, -12.693], [3.105, 4.781, -11.376], [3.106, 0.219, -11.32], [6.211, 0.094, -11.16], [-0.0, 8.196, -11.093], [6.211, 4.931, -11.124], [3.106, 8.291, -10.989], [3.106, 3.019, -10.977], [0.0, 3.062, -10.911], [1.591, 5.653, -10.444], [4.62, 5.653, -10.444], [1.583, 7.541, -10.359], [4.629, 7.541, -10.358], [1.561, 0.574, -10.301], [4.65, 0.574, -10.3], [1.59, 2.467, -10.191], [4.622, 2.467, -10.191], [1.573, 5.002, -8.574], [4.639, 5.002, -8.574], [1.548, 8.051, -8.538], [4.663, 8.051, -8.538], [1.562, 9.946, -8.515], [4.649, 9.946, -8.515], [4.66, 3.11, -8.426], [1.552, 3.11, -8.426], [-0.0, 5.579, -7.672], [3.106, 5.588, -7.646], [-0.0, 0.598, -7.625], [3.106, 0.602, -7.613], [0.0, 7.469, -7.638], [3.106, 7.476, -7.635], [-0.0, 2.511, -7.586], [3.106, 2.513, -7.582], [3.106, 0.012, -5.827], [3.106, 8.061, -5.834], [3.106, 4.99, -5.841], [3.106, 3.096, -5.797], [6.212, 0.011, -5.834], [6.212, 8.057, -5.835], [6.212, 4.99, -5.853], [6.212, 3.094, -5.799], [1.553, 7.475, -4.931], [1.553, 5.576, -4.931], [1.553, 2.501, -4.931], [1.553, 0.602, -4.931], [4.659, 7.475, -4.931], [4.659, 5.576, -4.931], [4.659, 2.501, -4.931], [4.659, 0.602, -4.931], [4.659, 0.014, -3.138], [4.659, 8.062, -3.138], [4.659, 4.988, -3.138], [4.659, 3.089, -3.138], [1.553, 0.014, -3.138], [1.553, 8.062, -3.138], [1.553, 4.988, -3.138], [1.553, 3.089, -3.138], [3.106, 7.475, -2.242], [3.106, 5.576, -2.242], [3.106, 2.501, -2.242], [3.106, 0.602, -2.242], [6.212, 7.475, -2.242], [6.212, 5.576, -2.242], [6.212, 2.501, -2.242], [6.212, 0.602, -2.242], [6.212, 0.014, -0.448], [6.212, 8.062, -0.448], [6.212, 4.988, -0.448], [6.212, 3.089, -0.448], [3.106, 0.014, -0.448], [3.106, 8.062, -0.448], [3.106, 4.988, -0.448], [3.106, 3.089, -0.448], [4.659, 7.475, 0.448], [4.659, 5.576, 0.448], [4.659, 2.501, 0.448], [4.659, 0.602, 0.448], [1.553, 7.475, 0.448], [1.553, 5.576, 0.448], [1.553, 2.501, 0.448], [1.553, 0.602, 0.448], [1.553, 0.014, 2.242], [1.553, 8.062, 2.242], [1.553, 4.988, 2.242], [1.553, 3.089, 2.242], [4.659, 0.014, 2.242], [4.659, 8.062, 2.242], [4.659, 4.988, 2.242], [4.659, 3.089, 2.242], [6.212, 7.475, 3.138], [6.212, 5.576, 3.138], [6.212, 2.501, 3.138], [6.212, 0.602, 3.138], [3.106, 7.475, 3.138], [3.106, 5.576, 3.138], [3.106, 2.501, 3.138], [3.106, 0.602, 3.138], [3.106, 0.014, 4.931], [3.106, 8.062, 4.931], [3.106, 4.988, 4.931], [3.106, 3.089, 4.931], [6.212, 0.014, 4.931], [6.212, 8.062, 4.931], [6.212, 4.988, 4.931], [6.212, 3.089, 4.931], [1.553, 7.443, 5.752], [1.552, 5.537, 5.853], [1.552, 2.52, 5.862], [1.554, 0.638, 5.843], [4.656, 7.453, 5.765], [4.662, 5.552, 5.848], [4.661, 2.511, 5.845], [4.659, 0.623, 5.848], [1.544, 8.114, 7.448], [4.653, 8.104, 7.487], [1.566, 9.977, 7.63], [4.651, 9.968, 7.647], [1.558, 4.98, 7.71], [4.663, 4.989, 7.695], [4.673, 3.06, 7.7], [1.546, 3.056, 7.795], [0.005, 7.5, 8.244], [3.086, 7.495, 8.302], [3.111, 5.58, 8.512], [0.007, 5.633, 8.524], [3.145, 2.444, 8.605], [6.18, 2.408, 8.61], [3.105, 0.584, 8.613], [0.01, 0.536, 8.621], [0.037, 7.866, 9.963], [2.916, 7.864, 10.015], [3.061, 9.569, 10.322], [0.046, 9.576, 10.327], [0.051, 6.134, 10.379], [3.039, 6.147, 10.388], [5.265, 2.794, 10.64], [4.074, 2.818, 10.645], [4.665, 5.817, 11.022], [4.671, 9.839, 11.016], [1.53, 5.531, 11.11], [1.537, 0.133, 11.163], [1.561, 2.73, 11.767], [5.769, 7.838, 12.859], [4.667, 2.832, 12.794], [3.59, 7.835, 12.945], [1.558, 4.374, 12.853], [5.854, 4.471, 12.91], [3.478, 4.481, 12.914], [5.832, 1.185, 12.93], [4.67, 6.245, 13.001], [3.501, 1.174, 12.922], [1.559, 1.233, 12.87], [4.671, 9.414, 13.006], [1.562, 7.125, 13.428], [1.562, 6.058, 14.027], [1.568, 2.846, 14.122], [1.564, 9.851, 14.173], [4.675, 2.845, 14.762], [4.685, 6.194, 14.926], [4.684, 9.449, 14.929], [1.576, 2.836, 16.044], [1.576, 6.136, 15.981], [1.575, 9.478, 15.973], [2.764, 1.205, 16.062], [2.755, 4.494, 16.024], [2.754, 7.808, 16.006], [4.682, 1.19, 16.056], [4.682, 4.51, 16.048], [4.682, 7.816, 16.116], [0.387, 1.207, 16.068], [0.396, 4.494, 16.029], [0.398, 7.807, 16.009], [4.679, 2.852, 17.213], [4.684, 6.142, 17.303], [4.683, 9.499, 17.296], [1.579, 2.872, 17.958], [1.58, 6.154, 17.989], [1.579, 9.469, 17.91], [4.684, 2.849, 19.17], [4.684, 6.171, 19.285], [4.684, 9.468, 19.255], [5.855, 1.183, 19.182], [5.856, 4.517, 19.207], [5.859, 7.815, 19.224], [1.579, 1.181, 19.101], [1.579, 4.53, 19.137], [1.579, 7.806, 19.128], [3.514, 1.184, 19.183], [3.514, 4.517, 19.208], [3.51, 7.816, 19.225], [1.578, 2.843, 20.252], [1.578, 6.17, 20.324], [1.578, 9.479, 20.252]]}}, {"contact_face": "(210)", "contact_strains_percent": [-0.4, -2.7], "area_angstrom2": 61.8, "formula": "Al78N76O56Os25", "electron_barrier_eV": 4.03, "hole_barrier_eV": 1.58, "interface_energy_J_per_m2": -0.08, "rough_electron_barriers_at_the_semiconductors_upper_and_lower_faces_from_the_field_in_its_middle_eV": [4.64, 3.42], "k_mesh": [4, 4, 1], "largest_force_eV_per_angstrom": 0.109, "relaxation_settled": true, "thickest_mixed_layer_angstrom": 1.3, "contact_atoms": 81, "contact_atoms_over_3.6_angstrom_from_the_semiconductors": 42, "structure_from_the_learned_potential": {"lattice_angstrom": [[6.212, 0.0, 0.0], [0.0, 9.947, 0.0], [1.511, 4.749, 40.169]], "species": ["O", "O", "O", "O", "Os", "Os", "O", "O", "O", "O", "Os", "Os", "O", "O", "O", "O", "Os", "Os", "O", "O", "Al", "O", "O", "Al", "N", "Al", "Al", "Al", "N", "N", "N", "N", "N", "N", "N", "Al", "Al", "Al", "Al", "Al", "Al", "N", "N", "Al", "Al", "N", "N", "N", "N", "N", "N", "Al", "Al", "Al", "Al", "Al", "N", "Al", "N", "Al", "N", "Al", "N", "Al", "N", "Al", "N", "Al", "N", "Al", "N", "Al", "N", "Al", "N", "Al", "N", "Al", "N", "Al", "N", "Al", "N", "Al", "N", "Al", "N", "Al", "N", "Al", "N", "Al", "N", "Al", "N", "Al", "N", "Al", "N", "Al", "N", "Al", "N", "Al", "N", "Al", "N", "Al", "N", "Al", "N", "Al", "N", "Al", "N", "Al", "N", "Al", "N", "Al", "N", "Al", "N", "Al", "N", "Al", "N", "Al", "N", "Al", "N", "Al", "N", "Al", "N", "N", "N", "Al", "Al", "N", "N", "Al", "Al", "N", "N", "Al", "Al", "Al", "Al", "N", "N", "N", "N", "Al", "Al", "N", "N", "Al", "Al", "N", "N", "Al", "Al", "Al", "Al", "N", "N", "N", "N", "N", "N", "Al", "Al", "Al", "Al", "O", "O", "Os", "Os", "O", "O", "O", "O", "O", "O", "Al", "Os", "O", "O", "O", "O", "Os", "Os", "O", "O", "O", "O", "Os", "Os", "O", "O", "O", "O", "Os", "Os", "O", "O", "O", "O", "Os", "Os", "O", "O", "O", "O", "Os", "Os", "O", "O", "O", "O", "Os", "Os", "O", "O", "O", "O", "Os", "Os", "O", "O", "O", "O", "Os", "Os"], "cartesian_positions_angstrom": [[0.938, 6.057, -15.596], [4.067, 6.07, -15.589], [5.681, 0.686, -15.335], [2.593, 0.688, -15.327], [2.467, 7.195, -15.215], [5.62, 7.208, -15.139], [2.524, 3.88, -15.08], [5.645, 3.858, -15.035], [0.952, 8.416, -14.803], [4.045, 8.398, -14.506], [1.033, 0.322, -14.172], [4.147, 0.442, -14.142], [1.056, 2.152, -13.563], [4.12, 2.258, -13.529], [2.459, 6.687, -13.386], [5.424, 6.751, -13.18], [2.551, 3.394, -13.19], [5.708, 3.352, -13.056], [2.622, 0.084, -12.913], [5.721, 9.993, -12.906], [3.85, 7.55, -12.819], [0.925, 4.674, -12.852], [4.116, 4.555, -12.826], [0.182, 5.996, -11.687], [5.969, 2.835, -11.311], [6.109, 9.754, -11.169], [3.002, 9.91, -11.164], [3.257, 4.93, -11.164], [3.323, 8.077, -11.126], [2.902, 3.046, -11.164], [0.127, 7.91, -10.996], [1.704, 5.653, -10.408], [4.814, 5.6, -10.385], [1.43, 0.542, -10.329], [4.566, 0.541, -10.31], [1.376, 2.441, -10.345], [4.457, 2.404, -10.31], [1.751, 7.505, -10.238], [4.766, 7.457, -10.137], [1.563, 4.994, -8.626], [4.723, 4.974, -8.592], [1.483, 3.08, -8.573], [4.609, 3.07, -8.561], [1.519, 9.96, -8.492], [4.621, 9.958, -8.479], [1.624, 8.076, -8.452], [4.687, 8.073, -8.403], [3.136, 5.544, -7.672], [0.038, 5.569, -7.652], [3.07, 0.625, -7.619], [6.181, 0.609, -7.615], [3.052, 2.522, -7.636], [6.168, 2.505, -7.632], [0.052, 7.468, -7.593], [3.139, 7.443, -7.566], [3.101, 0.019, -5.824], [3.11, 8.063, -5.802], [3.109, 4.984, -5.848], [3.098, 3.088, -5.84], [6.209, 0.014, -5.82], [6.221, 8.062, -5.814], [6.218, 4.989, -5.842], [6.205, 3.089, -5.84], [1.553, 7.475, -4.931], [1.553, 5.576, -4.931], [1.553, 2.501, -4.931], [1.553, 0.602, -4.931], [4.659, 7.475, -4.931], [4.659, 5.576, -4.931], [4.659, 2.501, -4.931], [4.659, 0.602, -4.931], [4.659, 0.014, -3.138], [4.659, 8.062, -3.138], [4.659, 4.988, -3.138], [4.659, 3.089, -3.138], [1.553, 0.014, -3.138], [1.553, 8.062, -3.138], [1.553, 4.988, -3.138], [1.553, 3.089, -3.138], [3.106, 7.475, -2.242], [3.106, 5.576, -2.242], [3.106, 2.501, -2.242], [3.106, 0.602, -2.242], [6.212, 7.475, -2.242], [6.212, 5.576, -2.242], [6.212, 2.501, -2.242], [6.212, 0.602, -2.242], [6.212, 0.014, -0.448], [6.212, 8.062, -0.448], [6.212, 4.988, -0.448], [6.212, 3.089, -0.448], [3.106, 0.014, -0.448], [3.106, 8.062, -0.448], [3.106, 4.988, -0.448], [3.106, 3.089, -0.448], [4.659, 7.475, 0.448], [4.659, 5.576, 0.448], [4.659, 2.501, 0.448], [4.659, 0.602, 0.448], [1.553, 7.475, 0.448], [1.553, 5.576, 0.448], [1.553, 2.501, 0.448], [1.553, 0.602, 0.448], [1.553, 0.014, 2.242], [1.553, 8.062, 2.242], [1.553, 4.988, 2.242], [1.553, 3.089, 2.242], [4.659, 0.014, 2.242], [4.659, 8.062, 2.242], [4.659, 4.988, 2.242], [4.659, 3.089, 2.242], [6.212, 7.475, 3.138], [6.212, 5.576, 3.138], [6.212, 2.501, 3.138], [6.212, 0.602, 3.138], [3.106, 7.475, 3.138], [3.106, 5.576, 3.138], [3.106, 2.501, 3.138], [3.106, 0.602, 3.138], [3.106, 0.014, 4.931], [3.106, 8.062, 4.931], [3.106, 4.988, 4.931], [3.106, 3.089, 4.931], [6.212, 0.014, 4.931], [6.212, 8.062, 4.931], [6.212, 4.988, 4.931], [6.212, 3.089, 4.931], [1.559, 7.471, 5.824], [1.547, 5.572, 5.842], [1.549, 2.504, 5.834], [1.555, 0.605, 5.812], [4.665, 7.471, 5.823], [4.653, 5.572, 5.841], [4.656, 2.504, 5.834], [4.661, 0.605, 5.812], [4.705, 8.059, 7.602], [1.598, 8.059, 7.603], [4.679, 9.968, 7.612], [1.573, 9.968, 7.612], [4.632, 3.102, 7.629], [1.526, 3.102, 7.629], [4.626, 4.996, 7.659], [1.519, 4.996, 7.659], [3.125, 0.617, 8.469], [0.019, 0.616, 8.47], [3.16, 7.472, 8.496], [0.053, 7.472, 8.498], [3.077, 2.503, 8.517], [6.183, 2.503, 8.518], [3.064, 5.574, 8.576], [6.17, 5.575, 8.577], [3.293, 8.089, 10.249], [0.182, 8.088, 10.254], [3.179, 9.975, 10.303], [0.071, 9.975, 10.305], [3.034, 3.116, 10.339], [6.14, 3.116, 10.341], [2.979, 5.005, 10.425], [6.085, 5.005, 10.427], [1.621, 0.58, 11.074], [4.726, 0.582, 11.076], [1.491, 2.38, 11.102], [4.595, 2.381, 11.105], [1.779, 7.562, 11.145], [4.883, 7.555, 11.151], [1.39, 5.64, 11.318], [4.494, 5.636, 11.322], [2.441, 7.422, 12.98], [1.065, 2.441, 12.988], [4.15, 2.438, 12.989], [5.546, 7.4, 12.999], [0.931, 6.271, 13.12], [4.02, 6.268, 13.123], [5.576, 8.747, 14.251], [2.47, 8.742, 14.252], [5.609, 0.597, 14.385], [2.5, 0.593, 14.389], [0.95, 1.891, 14.567], [4.036, 1.889, 14.568], [0.996, 5.267, 14.581], [3.928, 5.269, 14.584], [0.918, 8.471, 15.066], [4.022, 8.474, 15.066], [5.606, 2.992, 15.188], [2.5, 2.986, 15.247], [2.477, 4.847, 15.717], [5.585, 4.846, 15.804], [2.481, 6.63, 16.482], [5.586, 6.648, 16.494], [4.059, 1.245, 16.62], [0.946, 1.243, 16.622], [4.026, 7.787, 16.947], [0.938, 7.786, 16.947], [0.952, 4.465, 16.938], [4.019, 4.462, 16.947], [2.486, 8.971, 17.29], [5.591, 8.961, 17.289], [5.6, 0.89, 17.804], [2.495, 0.899, 17.805], [5.598, 2.73, 18.431], [2.492, 2.731, 18.436], [4.042, 7.231, 18.773], [0.941, 7.231, 18.773], [4.041, 3.897, 18.815], [0.939, 3.899, 18.809], [4.046, 0.527, 18.998], [0.942, 0.527, 18.996], [5.597, 5.049, 19.229], [2.491, 5.048, 19.241], [5.597, 6.864, 19.934], [2.492, 6.867, 19.939], [5.596, 8.723, 20.528], [2.492, 8.726, 20.532], [4.047, 3.343, 20.718], [0.936, 3.346, 20.707], [4.044, 9.909, 20.874], [0.936, 9.908, 20.869], [4.047, 6.489, 21.1], [0.939, 6.49, 21.098], [5.598, 1.131, 21.245], [2.488, 1.13, 21.247], [5.604, 2.961, 21.911], [2.485, 2.962, 21.91], [5.613, 4.783, 22.595], [2.506, 4.782, 22.598], [4.041, 9.357, 22.753], [0.929, 9.354, 22.746], [4.063, 5.952, 22.969], [0.955, 5.953, 22.967], [4.05, 2.578, 23.089], [0.93, 2.571, 23.129], [5.614, 7.131, 23.322], [2.506, 7.129, 23.321], [5.595, 8.979, 23.932], [2.477, 8.978, 23.928]]}, "structure_relaxed_in_r2scan": {"lattice_angstrom": [[6.212, 0.0, 0.0], [0.0, 9.947, 0.0], [1.508, 4.697, 40.129]], "species": ["O", "O", "O", "O", "Os", "Os", "O", "O", "O", "O", "Os", "Os", "O", "O", "O", "O", "Os", "Os", "O", "O", "Al", "O", "O", "Al", "N", "Al", "Al", "Al", "N", "N", "N", "N", "N", "N", "N", "Al", "Al", "Al", "Al", "Al", "Al", "N", "N", "Al", "Al", "N", "N", "N", "N", "N", "N", "Al", "Al", "Al", "Al", "Al", "N", "Al", "N", "Al", "N", "Al", "N", "Al", "N", "Al", "N", "Al", "N", "Al", "N", "Al", "N", "Al", "N", "Al", "N", "Al", "N", "Al", "N", "Al", "N", "Al", "N", "Al", "N", "Al", "N", "Al", "N", "Al", "N", "Al", "N", "Al", "N", "Al", "N", "Al", "N", "Al", "N", "Al", "N", "Al", "N", "Al", "N", "Al", "N", "Al", "N", "Al", "N", "Al", "N", "Al", "N", "Al", "N", "Al", "N", "Al", "N", "Al", "N", "Al", "N", "Al", "N", "Al", "N", "Al", "N", "N", "N", "Al", "Al", "N", "N", "Al", "Al", "N", "N", "Al", "Al", "Al", "Al", "N", "N", "N", "N", "Al", "Al", "N", "N", "Al", "Al", "N", "N", "Al", "Al", "Al", "Al", "N", "N", "N", "N", "N", "N", "Al", "Al", "Al", "Al", "O", "O", "Os", "Os", "O", "O", "O", "O", "O", "O", "Al", "Os", "O", "O", "O", "O", "Os", "Os", "O", "O", "O", "O", "Os", "Os", "O", "O", "O", "O", "Os", "Os", "O", "O", "O", "O", "Os", "Os", "O", "O", "O", "O", "Os", "Os", "O", "O", "O", "O", "Os", "Os", "O", "O", "O", "O", "Os", "Os", "O", "O", "O", "O", "Os", "Os"], "cartesian_positions_angstrom": [[0.944, 6.102, -15.597], [4.068, 6.098, -15.6], [5.674, 0.701, -15.321], [2.589, 0.72, -15.307], [2.472, 7.237, -15.217], [5.621, 7.246, -15.156], [2.536, 3.907, -15.072], [5.647, 3.878, -15.004], [0.958, 8.445, -14.792], [4.051, 8.419, -14.503], [1.026, 0.355, -14.165], [4.14, 0.449, -14.129], [1.036, 2.194, -13.573], [4.111, 2.266, -13.534], [2.457, 6.688, -13.407], [5.441, 6.735, -13.198], [2.534, 3.407, -13.183], [5.683, 3.354, -13.023], [2.597, 0.116, -12.917], [5.716, 10.023, -12.915], [3.87, 7.526, -12.831], [0.932, 4.644, -12.865], [4.095, 4.562, -12.82], [0.191, 5.987, -11.706], [5.982, 2.833, -11.285], [6.113, 9.748, -11.18], [3.003, 9.906, -11.176], [3.268, 4.92, -11.153], [3.321, 8.071, -11.146], [2.914, 3.045, -11.149], [0.125, 7.907, -11.014], [1.7, 5.648, -10.42], [4.819, 5.6, -10.385], [1.435, 0.535, -10.328], [4.567, 0.529, -10.31], [1.386, 2.435, -10.337], [4.462, 2.394, -10.309], [1.746, 7.504, -10.25], [4.77, 7.456, -10.147], [1.563, 4.995, -8.629], [4.724, 4.976, -8.591], [1.485, 3.083, -8.569], [4.614, 3.072, -8.561], [1.522, 9.954, -8.497], [4.623, 9.953, -8.484], [1.622, 8.07, -8.461], [4.687, 8.069, -8.412], [3.136, 5.545, -7.673], [0.039, 5.569, -7.653], [3.072, 0.624, -7.621], [6.183, 0.606, -7.618], [3.055, 2.522, -7.637], [6.17, 2.503, -7.631], [0.051, 7.466, -7.596], [3.138, 7.444, -7.571], [3.101, 0.018, -5.824], [3.109, 8.063, -5.808], [3.108, 4.984, -5.848], [3.098, 3.089, -5.843], [6.209, 0.014, -5.82], [6.221, 8.062, -5.818], [6.218, 4.988, -5.842], [6.205, 3.089, -5.842], [1.553, 7.475, -4.931], [1.553, 5.576, -4.931], [1.553, 2.501, -4.931], [1.553, 0.602, -4.931], [4.659, 7.475, -4.931], [4.659, 5.576, -4.931], [4.659, 2.501, -4.931], [4.659, 0.602, -4.931], [4.659, 0.014, -3.138], [4.659, 8.062, -3.138], [4.659, 4.988, -3.138], [4.659, 3.089, -3.138], [1.553, 0.014, -3.138], [1.553, 8.062, -3.138], [1.553, 4.988, -3.138], [1.553, 3.089, -3.138], [3.106, 7.475, -2.242], [3.106, 5.576, -2.242], [3.106, 2.501, -2.242], [3.106, 0.602, -2.242], [6.212, 7.475, -2.242], [6.212, 5.576, -2.242], [6.212, 2.501, -2.242], [6.212, 0.602, -2.242], [6.212, 0.014, -0.448], [6.212, 8.062, -0.448], [6.212, 4.988, -0.448], [6.212, 3.089, -0.448], [3.106, 0.014, -0.448], [3.106, 8.062, -0.448], [3.106, 4.988, -0.448], [3.106, 3.089, -0.448], [4.659, 7.475, 0.448], [4.659, 5.576, 0.448], [4.659, 2.501, 0.448], [4.659, 0.602, 0.448], [1.553, 7.475, 0.448], [1.553, 5.576, 0.448], [1.553, 2.501, 0.448], [1.553, 0.602, 0.448], [1.553, 0.014, 2.242], [1.553, 8.062, 2.242], [1.553, 4.988, 2.242], [1.553, 3.089, 2.242], [4.659, 0.014, 2.242], [4.659, 8.062, 2.242], [4.659, 4.988, 2.242], [4.659, 3.089, 2.242], [6.212, 7.475, 3.138], [6.212, 5.576, 3.138], [6.212, 2.501, 3.138], [6.212, 0.602, 3.138], [3.106, 7.475, 3.138], [3.106, 5.576, 3.138], [3.106, 2.501, 3.138], [3.106, 0.602, 3.138], [3.106, 0.014, 4.931], [3.106, 8.062, 4.931], [3.106, 4.988, 4.931], [3.106, 3.089, 4.931], [6.212, 0.014, 4.931], [6.212, 8.062, 4.931], [6.212, 4.988, 4.931], [6.212, 3.089, 4.931], [1.559, 7.471, 5.826], [1.548, 5.572, 5.843], [1.549, 2.503, 5.836], [1.555, 0.606, 5.815], [4.665, 7.471, 5.826], [4.654, 5.572, 5.842], [4.655, 2.503, 5.836], [4.661, 0.606, 5.814], [4.704, 8.059, 7.603], [1.598, 8.059, 7.605], [4.675, 9.966, 7.616], [1.57, 9.966, 7.616], [4.63, 3.101, 7.63], [1.524, 3.101, 7.631], [4.627, 4.995, 7.66], [1.521, 4.995, 7.661], [3.122, 0.616, 8.481], [0.015, 0.615, 8.482], [3.159, 7.471, 8.497], [0.052, 7.471, 8.499], [3.075, 2.504, 8.518], [6.18, 2.504, 8.518], [3.067, 5.573, 8.582], [6.172, 5.573, 8.582], [3.298, 8.084, 10.255], [0.188, 8.084, 10.258], [3.171, 9.968, 10.31], [0.061, 9.968, 10.311], [3.029, 3.116, 10.344], [6.133, 3.116, 10.342], [2.984, 5.005, 10.427], [6.09, 5.005, 10.427], [1.611, 0.577, 11.092], [4.716, 0.575, 11.099], [1.481, 2.38, 11.097], [4.589, 2.378, 11.102], [1.782, 7.553, 11.141], [4.887, 7.549, 11.148], [1.398, 5.636, 11.333], [4.503, 5.634, 11.336], [2.435, 7.429, 12.988], [1.054, 2.465, 12.988], [4.156, 2.466, 12.994], [5.54, 7.41, 13.007], [0.923, 6.271, 13.107], [4.016, 6.267, 13.109], [5.576, 8.776, 14.238], [2.471, 8.772, 14.234], [5.609, 0.634, 14.371], [2.502, 0.635, 14.363], [0.957, 1.91, 14.561], [4.039, 1.909, 14.565], [0.994, 5.266, 14.579], [3.923, 5.266, 14.58], [0.92, 8.513, 15.077], [4.022, 8.514, 15.078], [5.606, 2.984, 15.201], [2.497, 2.988, 15.242], [2.472, 4.851, 15.703], [5.58, 4.85, 15.786], [2.482, 6.629, 16.467], [5.588, 6.632, 16.457], [4.063, 1.235, 16.62], [0.947, 1.233, 16.62], [4.03, 7.774, 16.939], [0.94, 7.775, 16.936], [0.952, 4.457, 16.926], [4.014, 4.456, 16.932], [2.486, 8.961, 17.292], [5.593, 8.96, 17.284], [5.606, 0.883, 17.79], [2.499, 0.887, 17.785], [5.599, 2.719, 18.407], [2.492, 2.71, 18.421], [4.041, 7.226, 18.756], [0.942, 7.23, 18.756], [4.045, 3.895, 18.785], [0.938, 3.896, 18.784], [4.053, 0.514, 18.986], [0.943, 0.515, 18.984], [5.597, 5.058, 19.19], [2.491, 5.051, 19.214], [5.598, 6.862, 19.922], [2.493, 6.864, 19.924], [5.599, 8.711, 20.507], [2.494, 8.718, 20.504], [4.05, 3.35, 20.68], [0.939, 3.349, 20.67], [4.048, 9.9, 20.854], [0.94, 9.9, 20.844], [4.048, 6.472, 21.087], [0.94, 6.47, 21.086], [5.603, 1.128, 21.223], [2.492, 1.123, 21.232], [5.604, 2.954, 21.876], [2.49, 2.953, 21.879], [5.612, 4.767, 22.565], [2.507, 4.764, 22.568], [4.042, 9.34, 22.726], [0.934, 9.339, 22.709], [4.06, 5.936, 22.953], [0.955, 5.932, 22.95], [4.053, 2.571, 23.064], [0.932, 2.565, 23.1], [5.615, 7.112, 23.318], [2.5, 7.114, 23.305], [5.603, 8.957, 23.906], [2.478, 8.957, 23.914]]}}], "notes_on_the_results": {"notes": ["in 1 of its 3 cells the two crystals have mixed, so the interface isn't abrupt: the barrier there is that of the mixed layer found, and not of the contact's own crystal and face, and the interface energy includes the heat of that reaction, as far as this thin cell and short search let it go", "the search could add or remove atoms at the chemical potentials given, as if from a reservoir, and the interface energy includes what that gained; had the two crystals been their only source, with pure elements left over, the same cells would give 0.81 J/m², or less if those elements reacted in turn"]}, "run_times": ["structure search with the learned potential PET-MAD, 3 runs (210 to 235 atoms): 1,080 to 1,200 s each on 16 vCPUs (AMD EPYC).", "r²SCAN relaxation in our DFT code, 3 runs (210 to 235 atoms): 424 to 570 s each on 16 vCPUs (Intel Xeon).", "r²SCAN single point in our DFT code (210 atoms): 750 s on 16 vCPUs (Intel Xeon).", "r²SCAN single point in our DFT code, 2 runs (213 to 235 atoms): 523 to 721 s each on 16 vCPUs (Intel Xeon)."]}